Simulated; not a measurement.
{"material": "perovskite LaScO₃, as a (111) film at −2% biaxial strain", "wanted": "its permittivity, soft modes and gap, as a capacitor's dielectric", "series": ["perovskite LaScO₃, as a (hkl) film at −2% biaxial strain: the film's plane changes", "perovskite LaMO₃, as a (111) film at −2% biaxial strain: M changes", "perovskite LaScO₃, as a (111) film under biaxial strain: the strain changes", "perovskite AScO₃, as a (111) film at −2% biaxial strain: A changes"], "method": "Plane-wave PAW DFT in VASP 6.6.1 (a patched build, r10), at 0 K and without spin, in a neutral periodic cell, La₄Sc₄O₁₂. It has a cutoff of 600 eV, mostly the GW potentials, a correction for Pulay stress, and 16 k-points, moved a quarter of a step off Γ. The learned potential PET-MAD searched for distortions from 33 shaken starts, and PBEsol relaxed its lowest minimum. Each functional relaxed the atoms and the lattice itself, and went on downhill wherever a vibration at Γ was unstable, alone or with a strain, whose stiffness was taken from the learned potential. So only distortions with this cell's period were tried. The film is a bulk cell with no surfaces, which can stretch and shear out of its plane. Its strain is counted from the stress-free cell's lattice in the same functional, made cubic at its own volume, and is positive in tension. Force constants are by central differences: along all 57 directions in PBEsol, and along the soft and polar ones (9 in r²SCAN+rVV10 and 9 in the LDA) in the others, with PBEsol's between the rest. Optical permittivities and Born charges are by perturbation theory, which VASP doesn't have for meta-GGAs. So each permittivity that is labelled r²SCAN+rVV10 has that functional's structure and forces, but PBEsol's optical part and Born charges on that structure. For fields of 1 MV/cm, the atoms are relaxed at fixed strain under the field's forces on their zero-field Born charges, with the symmetry that the field leaves. Gaps are on a finer mesh through Γ. A hybrid's is for the r²SCAN+rVV10 structure, as PBEsol's gap there plus the hybrid's change from it on a coarse mesh. The dielectric-dependent hybrid is PBE0 with its share of exact exchange set to 1 over PBEsol's mean optical permittivity there.", "definitions": "Permittivities are relative and at fixed strain, for one domain with classical ions at 0 K, and have no part from moving walls, hopping defects or carriers. a, b and c are the conventional axes of the ideal perovskite structure, as this cell deforms them. Where it shears them, values along a, b and c are along the three perpendicular directions that lie nearest to them. A mean is a third of the trace. A numerical range is for every force constant being 0.1 eV/Å² stiffer or softer, and a permittivity is given as over a value where a direction that carries a dipole is too flat to resolve. The permittivity between two fields is the change in electric displacement over the change in field, each applied to the relaxed cell. An axis's soft mode is the lowest transverse vibration that gives at least a tenth of the ions' permittivity along it, or else the one that gives most. Where several give about a tenth, a slight change in the forces can change which that is. Even with no strain, a film's plane can split equal vibrations, and so their share. A negative frequency is an imaginary one. A polar distortion is one that allows a polarisation which the ions on their ideal sites wouldn't, and may be only a dopant's off-centring. Shifts are from the nearest ideal sites, less the anions' mean shift. Their polarisation has no part from the electrons, and includes that of the atoms that move around a dopant or vacancy, which isn't ferroelectricity. Space groups hold within 0.012 Å, and coordinations are Hoppe's effective ones. A cell's framework is the bonds of the cations on Sc's sites, up to 1.3 times each one's mean length. The cell counts as its phase while it keeps most of the ideal framework's bonds, gains few others, and keeps roughly its shape, so it may be tilted, distorted, or rebuilt around a dopant.", "known_errors": ["Against measurements, where the first method is judged by marks that were set beforehand. In these checks alone, a cell with any polar distortion counts as having a 1/ε of 0, since none of the measured crystals is ferroelectric.", "1/ε of zirconates, hafnates, scandates and like perovskites at room temperature, in r²SCAN+rVV10, PBEsol and the LDA: 22 values are off by a mean 10%, 13% and 11%, or with signs −2.5%, −8% and −2.3% (mark 20%). That passes.", "1/ε between undoped oxides or their axes, in r²SCAN+rVV10, PBEsol and the LDA: 20 changes are off by 23%, 24% and 26% of their mean size (mark 50%); the sign is right in 20, 20 and 20 of 20 (mark 80%). That passes. Scored again afterwards, with each polar cell's own permittivity: 20 changes are off by 24%, 26% and 26% of their mean size; the sign is right in 20, 19 and 20 of 20.", "Anatase's soft mode under strain, with no measurement on strained rutile, in r²SCAN+rVV10, PBEsol and the LDA: 3 changes are off by 113%, 121% and 62% of their mean size (mark 50%); the sign is right in 3, 3 and 3 of 3 (mark 100%). That misses.", "The permittivity in a field has no check against measurements for such oxides.", "Undoped oxides' soft modes at room temperature, in r²SCAN+rVV10, PBEsol and the LDA: 11 values are off by a mean 17%, 27% and 15%, or with signs −14%, −27% and −9% (mark 15%). That misses.", "Lattice constants from rutile to RuO₂, IrO₂ and SnO₂, in r²SCAN+rVV10, PBEsol and the LDA: 6 changes are off by 10%, 17% and 16% of their mean size (mark 20%); the sign is right in 6, 6 and 6 of 6 (mark 100%). That passes.", "Undoped oxides' lattice constants at room temperature, in r²SCAN+rVV10, PBEsol and the LDA: 12 values are off by a mean 0.2%, 0.3% and 1.2%, or with signs −0.2%, −0.3% and −1.2% (mark 0.5%). That passes.", "Undoped oxides' optical permittivity, which for the first method is PBEsol's on its structure, in r²SCAN+rVV10, PBEsol and the LDA: 7 values are off by a mean 15%, 16% and 15%, or with signs 15%, 16% and 15% (mark 10%). That misses.", "Undoped oxides' gaps, mostly optical ones, in HSE06, the dielectric-dependent hybrid, r²SCAN+rVV10, PBEsol and the LDA: 18 values are off by a mean 8%, 6%, 29%, 42% and 40%, or with signs −2.6%, 3.0%, −29%, −42% and −40% (mark 10%); 11 changes are off by 38%, 20%, 38%, 48% and 43% of their mean size (mark 50%); the sign is right in 10, 11, 10, 9 and 10 of 11 (mark 80%). That passes.", "A ferroelectric cell's permittivity is that of one frozen domain. So a dopant or strain that makes it more polar can lower it here, and yet raise it at room temperature, by bringing the Curie point nearer. No such permittivity has a check against measurements.", "A finer k-mesh moved a soft mode's force constant by up to 0.1 eV/Å² in rutile, anatase and SrTiO₃, which is about 3% of a permittivity of 100, and 30% of one of 1,000. Equivalent axes can differ by as much. Four cases were repeated whole on finer meshes, which moved their gaps by under 1%.", "In the first 63 repeats in Quantum ESPRESSO, with other potentials, PBEsol's 1/ε differed by a median 3%. Soft crystals differed more: KTaO₃'s permittivity was about 330 here and 2,500 there, and BaO's 109 and 75.", "The learned potential slightly favours polar forms. Of the first 135 cells that were searched again from another seed, two ended lower, by 1 and 4 meV per formula unit. "], "static_permittivity_normal_to_the_film": {"r²SCAN+rVV10": 28.3, "PBEsol": 29.5, "LDA": 28.0}, "static_permittivity_along_a_b_c": {"r²SCAN+rVV10": [27.6, 27.6, 26.6], "PBEsol": [28.8, 28.8, 28.7], "LDA": [27.4, 27.4, 27.3]}, "mean_static_permittivity": {"r²SCAN+rVV10": 27.2, "PBEsol": 28.8, "LDA": 27.4}, "principal_static_permittivities": {"r²SCAN+rVV10": [25.5, 28.0, 28.3], "PBEsol": [27.0, 29.7, 29.8], "LDA": [25.9, 28.1, 28.1]}, "optical_permittivity_along_a_b_c": {"PBEsol on the r²SCAN+rVV10 structure": [5.14, 5.14, 5.01], "PBEsol": [5.15, 5.15, 4.99], "LDA": [5.17, 5.17, 5.02]}, "normal to the film": {"static_permittivity's_numerical_range": {"r²SCAN+rVV10": [27.8, 28.8], "PBEsol": [29.0, 30.1], "LDA": [27.5, 28.4]}, "permittivity_between_fields_of_±1_MV_per_cm": {"r²SCAN+rVV10": 28.0, "PBEsol": 29.8, "LDA": 28.0}, "polarisation_gained_in_each_field_uC_per_cm2": {"r²SCAN+rVV10": [2.39, 2.39], "PBEsol": [2.55, 2.55], "LDA": [2.39, 2.39]}, "energy_stored_in_each_field_J_per_cm3": {"r²SCAN+rVV10": [1.18, 1.18], "PBEsol": [1.28, 1.28], "LDA": [1.19, 1.19]}}, "soft_mode_along_a_b_c_per_cm": {"r²SCAN+rVV10": [173, 173, 152], "PBEsol": [168, 168, 145], "LDA": [174, 174, 153]}, "its_share_of_the_ions'_permittivity": {"r²SCAN+rVV10": [0.27, 0.27, 0.52], "PBEsol": [0.25, 0.25, 0.55], "LDA": [0.27, 0.27, 0.54]}, "the_cell's_lowest_and_highest_optical_vibration_per_cm": {"PBEsol": [93, 681]}, "gap_eV": {"r²SCAN+rVV10": 4.49, "PBEsol": 3.9, "LDA": 3.86, "HSE06": 5.85, "dielectric-dependent hybrid": 6.03}, "dielectric-dependent_hybrid's_share_of_exact_exchange": 0.196, "space_group": {"r²SCAN+rVV10": "P2_1/c", "PBEsol": "P2_1/c", "LDA": "P2_1/c"}, "a_b_c_A": {"r²SCAN+rVV10": [4.026, 4.026, 3.99], "PBEsol": [4.015, 4.015, 3.972], "LDA": [3.981, 3.981, 3.939]}, "angles_deg": {"r²SCAN+rVV10": [88.7, 88.7, 88.2], "PBEsol": [88.7, 88.7, 88.1], "LDA": [88.6, 88.6, 88.1]}, "volume_per_formula_unit_A3": {"r²SCAN+rVV10": 64.6, "PBEsol": 63.96, "LDA": 62.36}, "mean_polar_shift_of_Sc_along_a_b_c_A": {"r²SCAN+rVV10": [0.0, 0.0, 0.0], "PBEsol": [0.0, 0.0, 0.0], "LDA": [0.0, 0.0, 0.0]}, "mean_angle_at_the_anions_that_join_octahedra_deg": {"r²SCAN+rVV10": 148.9, "PBEsol": 148.1, "LDA": 148.6}, "as_a_film": {"normal_along_a_b_c": [0.57, 0.57, 0.58], "mean_stress_in_the_plane_GPa": {"r²SCAN+rVV10": -6.0, "PBEsol": -5.6, "LDA": -6.0}, "energy_over_the_stress-free_cell_meV_per_formula_unit": {"r²SCAN+rVV10": 44.0, "PBEsol": 39.7, "LDA": 41.2}}, "what_explains_them_in_r²SCAN+rVV10": {"by_element": {"La": {"mean_bond_A": 2.506, "shortest_bond_A": 2.361, "coordination": 6.7, "largest_shift_A": 0.27, "mean_PBEsol_born_charge_along_a_b_c_e": [4.34, 4.34, 3.99]}, "Sc": {"mean_bond_A": 2.083, "shortest_bond_A": 2.07, "coordination": 6.0, "largest_shift_A": 0.0, "mean_PBEsol_born_charge_along_a_b_c_e": [4.05, 4.05, 4.08]}, "O": {"largest_shift_A": 0.57, "mean_PBEsol_born_charge_along_a_b_c_e": [-2.8, -2.8, -2.69]}}, "framework's_bonds": {"ideal": 24, "lost": 0, "new": 0}, "valence_edge": {"over_the_mean_potential_at_the_oxygen_cores_eV": 121.59, "elements'_shares": {"O": 0.95}}, "conduction_edge": {"over_the_mean_potential_at_the_oxygen_cores_eV": 126.08, "elements'_shares": {"Sc": 0.58, "La": 0.37, "O": 0.05}}}, "changes": {"from": "perovskite LaScO₃, as a (111) film at 0% biaxial strain", "1000 over the static permittivity normal to the film": {"r²SCAN+rVV10": 1.7, "PBEsol": 1.9, "LDA": 1.8, "methods_agree_on_the_sign": "yes"}, "1000 over the mean static permittivity": {"r²SCAN+rVV10": 3.8, "PBEsol": 3.9, "LDA": 3.5, "methods_agree_on_the_sign": "yes"}, "the permittivity between fields of ±1 MV/cm normal to the film": {"r²SCAN+rVV10": -1.6, "PBEsol": -1.6, "LDA": -1.5, "methods_agree_on_the_sign": "yes"}, "the gap, in eV": {"r²SCAN+rVV10": 0.03, "PBEsol": 0.02, "LDA": 0.01, "HSE06": 0.03, "dielectric-dependent hybrid": 0.01, "methods_agree_on_the_sign": "too close to tell"}}, "r²SCAN+rVV10_structure": {"cell_A": [[4.09, 4.09, 0.056], [3.961, -3.961, 0.0], [-0.13, -0.13, -7.977]], "fractional_positions": {"La": "0.9547 0.0108 0.4997; 0.0453 0.9892 0.0003; 0.4547 0.4892 0.4997; 0.5453 0.5108 0.0003", "Sc": "0.0000 0.5000 0.7500; 0.0000 0.5000 0.2500; 0.5000 0.0000 0.7500; 0.5000 0.0000 0.2500", "O": "0.0310 0.5968 0.5000; 0.9690 0.4032 0.0000; 0.2053 0.2058 0.6990; 0.5310 0.9032 0.5000; 0.2029 0.2007 0.3009; 0.4690 0.0968 0.0000; 0.2947 0.7058 0.8010; 0.2971 0.7007 0.1991; 0.7053 0.2942 0.6990; 0.7947 0.7942 0.8010; 0.7029 0.2993 0.3009; 0.7971 0.7993 0.1991"}}, "run_times": ["a search with the learned potential PET-MAD, 2 runs (20 atoms): 70 to 84 s each on 16 vCPUs (AMD EPYC).", "PBEsol relaxation in VASP, 4 runs (20 atoms): 193 to 726 s each on 16 vCPUs (AMD EPYC, Intel Xeon).", "PBEsol forces on displaced atoms in VASP, 5 runs (20 atoms): 684 to 1,097 s each on 16 vCPUs (AMD EPYC, Intel Xeon).", "r²SCAN+rVV10 relaxation in VASP, 2 runs (20 atoms): 643 to 788 s each on 16 vCPUs (AMD EPYC, Intel Xeon).", "PBEsol permittivity and Born charges by perturbation theory in VASP, 3 runs (20 atoms): 809 to 2,696 s each on 16 vCPUs (AMD EPYC, Intel Xeon).", "r²SCAN+rVV10 forces on displaced atoms in VASP, 4 runs (20 atoms): 899 to 1,093 s each on 16 vCPUs (AMD EPYC, Intel Xeon).", "r²SCAN+rVV10 relaxation under constant forces in VASP (20 atoms): 846 s on 16 vCPUs (AMD EPYC).", "r²SCAN+rVV10 levels on a fine mesh in VASP (20 atoms): 451 s on 16 vCPUs (AMD EPYC).", "PBEsol relaxation under constant forces in VASP (20 atoms): 269 s on 16 vCPUs (AMD EPYC).", "PBEsol levels on a fine mesh in VASP, 3 runs (20 atoms): 169 to 209 s each on 16 vCPUs (AMD EPYC, Intel Xeon).", "LDA relaxation in VASP, 2 runs (20 atoms): 187 to 294 s each on 16 vCPUs (AMD EPYC, Intel Xeon).", "LDA forces on displaced atoms in VASP, 2 runs (20 atoms): 513 to 542 s each on 16 vCPUs (AMD EPYC).", "LDA permittivity and Born charges by perturbation theory in VASP (20 atoms): 1,325 s on 16 vCPUs (Intel Xeon).", "LDA relaxation under constant forces in VASP (20 atoms): 296 s on 16 vCPUs (AMD EPYC).", "LDA levels on a fine mesh in VASP (20 atoms): 205 s on 16 vCPUs (AMD EPYC).", "HSE06 single point in VASP, 2 runs (20 atoms): 379 to 383 s each on 32 vCPUs (AMD EPYC, Intel Xeon).", "dielectric-dependent hybrid single point in VASP (20 atoms): 365 s on 32 vCPUs (AMD EPYC)."]}